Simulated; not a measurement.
{"formula": "CsPbI2Br", "space_group": "Pnma", "property": "an insulator's band gap by Slater's half-occupation idea, a semilocal stand-in for GW", "method": {"name": "the DFT-1/2 method, starting from the crystal as relaxed in r²SCAN+rVV10", "program": "VASP 6.6.1; Quantum ESPRESSO 7.5 for the free atoms' tabulated potentials", "run_in": "PBEsol-1/2", "in_general": "Ferreira, Marques and Teles's method (2008) adds to PBEsol the change in an atom's potential on losing half an electron, cut off to give the widest gap. It is self-consistent, without spin–orbit coupling. Quantum ESPRESSO's atomic code gives that change in the potential, and VASP the levels. Our own scripts trim the change, add it to the PAW data, choose the shells and radii, and find the band edges.", "caveats": ["Its base functional and its rule for d shells were kept here partly because the alternatives overshot measured gaps further, and this crystal may have been among those compared.", "The real perovskite has I and Br mixed. This is an ordered model of it."]}, "structure": {"cell": {"a": 8.96, "b": 11.59, "c": 8.555}, "sites": [["Cs", "4c", 0.0803, 0.25, 0.5038], ["Pb", "4a", 0, 0, 0], ["I", "8d", 0.2025, 0.5485, 0.6979], ["Br", "4c", 0.4802, 0.25, 0.5877]], "relaxed_in": "r²SCAN+rVV10", "starting_structure": "a guess, made by putting Br on a third of the I sites of the black orthorhombic CsPbI3 from the Crystallography Open Database"}, "values": {"band_gap_in_PBEsol-1/2_in_eV": 3.14, "excess_of_the_least_direct_gap_over_the_band_gap_in_PBEsol-1/2_in_eV": 0}, "notes_on_the_results": {"notes": ["Band gap in PBEsol-1/2, by VASP, on the structure that r²SCAN+rVV10 gave: 3.14 eV, direct, at Γ.", "In plain PBEsol, the valence top's projection on the atoms' orbitals is 47% I p, 36% Pb s and 17% Br p. Br 4p held at least a quarter of the top at a later stage, once another shell had been corrected. Half an electron was taken from each of I 5p, Pb 6s and Br 4p.", "The radii were scanned on a coarser k-mesh, where plain PBEsol gives a gap of 1.75 eV. Each shell was scanned with the other kept shells corrected. With I 5p's potential cut off at 1.74, 2.04 and 2.39 Å, the gap is 3.00, 3.14 and 2.97 eV, against 2.15 without it, so 2.03 Å was taken, at the peak of a curve through those. With Pb 6s's potential cut off at 0.96, 1.13 and 1.32 Å, the gap is 3.09, 3.14 and 3.08 eV, against 2.88 without it, so 1.12 Å was taken, at the peak of a curve through those. With Br 4p's potential cut off at 1.59, 1.86 and 2.18 Å, the gap is 3.08, 3.14 and 3.05 eV, against 2.52 without it, so 1.84 Å was taken, at the peak of a curve through those.", "With the correction, the projection is 50% I p, 37% Pb s and 14% Br p at the valence top, and 80% Pb p at the conduction bottom. Spin–orbit coupling, which is left out, would lower a bottom of Pb p and narrow the gap.", "Band gap in r²SCAN+rVV10 itself, by our DFT code in the ground state: 2.13 eV, direct, at Γ."]}, "run_times": {"this_calculation": ["VASP, PBEsol-1/2 ground state and band-edge search, with the coarser runs that choose the correction (20 atoms, 18 k-points): 52 min on 16 vCPUs (AMD EPYC)."]}}